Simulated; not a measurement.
{"formula": "Na2Sb4O7", "space_group": "C2/c", "property": "dielectric response", "method": {"name": "r²SCAN perturbation theory, at 0 K", "program": "dft", "known_error": "In our tests against measurements, in r²SCAN, electronic permittivities of main-group and closed-shell compounds were typically 4% too high (65 crystals), and static ones under 20 were 4% off (85, mostly measured at room temperature)."}, "notes": ["The indices and the reflectance, at normal incidence, hold well below the gap and above the vibrations, and the polarisability is by Clausius and Mossotti's relation. A single permittivity is a mean over directions, and the single index and the reflectance follow from the mean electronic permittivity. The principal indices are listed lowest first, and the birefringence is their spread.", "Tensors have x along a and y in the plane of a and b, and a Born tensor is that of the atom at its site's listed position, with a row for each direction of the field. An element's sites are numbered in the structure's order.", "The listed frequencies are harmonic, at Γ and transverse, with each degenerate set given once. Stability away from Γ wasn't calculated.", "The values leave out spin–orbit coupling.", "The remaining notes are on the crystal's structure and ground state.", "The gap in r²SCAN is typically 20 to 30% too narrow, by our tests."], "structure": {"cell": {"a": 11.259, "b": 16.712, "c": 5.688, "beta": 117}, "sites": [["Na", "8f", 0.0801, 0.0931, 0.0731], ["Sb", "8f", 0.1421, 0.2453, 0.682], ["Sb", "8f", 0.214, 0.4318, 0.2758], ["O", "4e", 0, 0.8044, 0.25], ["O", "8f", 0.1357, 0.1357, 0.4932], ["O", "8f", 0.2067, 0.3158, 0.0422], ["O", "8f", 0.1935, 0.0131, 0.8996]], "relaxed_in": "r²SCAN", "starting_structure": "a measured one from the Crystallography Open Database"}, "values": {"static_permittivity": 14.8, "electronic_permittivity": 3.72, "ionic_permittivity": 11.1, "refractive_index": 1.93, "principal_refractive_indices": [1.826, 1.96, 1.998], "birefringence": 0.172, "reflectance_below_the_gap": 0.101, "electronic_polarisability_Å3_per_formula_unit": 27.1, "static_permittivity_tensor": [[9.8, 0, 1.06], [0, 21.5, 0], [1.06, 0, 13.1]], "electronic_permittivity_tensor": [[3.47, 0, -0.23], [0, 3.99, 0], [-0.23, 0, 3.7]], "born_charges_e": [{"site": "Na", "mean": 1.1, "tensor": [[1.07, -0.05, 0.02], [-0.02, 1.06, -0.04], [0.13, -0.09, 1.16]]}, {"site": "Sb1", "mean": 3.1, "tensor": [[3.12, 0.17, -0.23], [-0.3, 3.07, 1.1], [0.09, 0.62, 3.11]]}, {"site": "Sb2", "mean": 3.23, "tensor": [[2.04, -0.41, -0.66], [0.08, 4.5, 0.75], [-0.8, 0.92, 3.15]]}, {"site": "O1", "mean": -2.01, "tensor": [[-3.9, 0, 0.79], [0, -1.18, 0], [-0.17, 0, -0.95]]}, {"site": "O2", "mean": -2.08, "tensor": [[-1.52, 0.6, 0.05], [0.82, -2.99, 0.07], [-0.22, -0.28, -1.72]]}, {"site": "O3", "mean": -2.23, "tensor": [[-1.25, 0.6, -0.24], [0.69, -2.63, -1.26], [0.17, -0.77, -2.81]]}, {"site": "O4", "mean": -2.11, "tensor": [[-1.51, -0.56, 0.67], [-0.68, -2.41, 1.49], [0.72, 1.32, -2.42]]}], "infrared_active_frequencies_cm-1": [36, 57, 72, 84, 90, 100, 120, 127, 135, 139, 169, 180, 206, 214, 222, 234, 239, 257, 260, 268, 283, 321, 327, 367, 406, 407, 457, 464, 486, 560, 583, 605, 622, 623, 692, 694], "permittivity_that_each_adds": [1.82, 0.24, 0.03, 0.24, 0.63, 0.28, 0.26, 0.4, 1.13, 0.24, 1.11, 0.54, 0.03, 0.0, 0.22, 0.0, 0.1, 0.85, 0.36, 0.0, 0.96, 0.47, 0.0, 0.24, 0.01, 0.05, 0.12, 0.17, 0.0, 0.19, 0.1, 0.09, 0.11, 0.06, 0.07, 0.0], "other_optical_frequencies_cm-1": [45, 57, 68, 78, 98, 113, 118, 119, 126, 135, 147, 160, 178, 189, 192, 203, 223, 228, 231, 243, 253, 258, 276, 291, 327, 371, 401, 439, 440, 489, 502, 514, 559, 574, 596, 600, 660, 681, 714], "highest_polar_longitudinal_frequency_cm-1": 728}, "ground_state": {"method": "r²SCAN", "program": "dft", "energy_above_hull_meV_per_atom": 0, "magnetic_order": "none"}, "notes_on_the_results": {"notes": ["Of the 11.1 that the ions add to the mean permittivity, 1.82 comes from the vibration at 36 cm⁻¹ (kinetic energy 49% O, 32% Na and 20% Sb), 1.13 from that at 135 cm⁻¹ (57% Sb, 22% O and 21% Na) and 1.11 from that at 169 cm⁻¹ (57% Sb and 40% O). The polar vibrations' mean frequency, weighted by what each adds and taken over inverse squares, is 78 cm⁻¹.", "The lowest optical vibration's kinetic energy is 49% O, 32% Na and 20% Sb, and the highest one's 94% O.", "The structure's symmetry forbids piezoelectricity."]}, "run_times": {"this_property": ["r²SCAN DFPT Γ-point phonons, permittivity and Born charges with their ground state (26 atoms, 24 k-points, further k-points of its own for the field's response): 2.4 min on 16 vCPUs (Intel Xeon)."]}}